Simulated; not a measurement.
{"formula": "CaO", "space_group": "Cmcm", "property": "effective masses", "method": {"name": "r²SCAN without spin–orbit coupling or phonons, as the bare bands' conductivity masses, averaged over each edge's carriers at 300 K", "program": "The DFT code and BoltzTraP2 26.3.1", "known_error": "In our tests against HSE06 with spin–orbit coupling, r²SCAN's mean masses were 8% off for the electrons of 12 semiconductors and 13% off for the holes of nine, which were mostly too light."}, "notes": ["A carrier's mass is the harmonic mean over directions.", "The distance to the next band is the least at one k-point, among the states within 0.1 eV of the edge.", "The remaining notes are on the crystal's structure and ground state.", "The gap in r²SCAN is typically 20 to 30% too narrow, by our tests."], "structure": {"cell": {"a": 3.539, "b": 14.177, "c": 4.755}, "sites": [["Ca", "4c", 0, 0.0791, 0.25], ["Ca", "4c", 0, 0.3133, 0.25], ["O", "4c", 0, 0.6862, 0.25], ["O", "4c", 0, 0.9192, 0.25]], "relaxed_in": "r²SCAN", "starting_structure": "a calculated one from the Open Quantum Materials Database"}, "values": {"electron_mass_mₑ": 0.57, "electron_masses_by_direction_mₑ": {"along a": 0.42, "along b": 0.69, "along c": 0.7}, "electron_density_of_states_mass_mₑ": 0.56, "effective_density_of_conduction_states_at_300_K_per_cm3": 1.1e+19, "conduction_bottom_at": "Γ", "distance_to_the_next_conduction_band_eV": 1.56, "hole_mass_mₑ": 1.0, "hole_masses_by_direction_mₑ": {"along c": 0.43, "along b": 3.3, "along a": 3.7}, "hole_density_of_states_mass_mₑ": 1.7, "effective_density_of_valence_states_at_300_K_per_cm3": 5.3e+19, "valence_top_at": "Γ", "distance_to_the_next_valence_band_eV": 0.09}, "measured": ["Measured on CaO (phase not stated): electron mass 0.68 m_e (700 to 800 K, polaron, Hall mobility).", "Measured on CaO (phase not stated): electron mass 0.5 m_e (700 K, Hall mobility)."], "ground_state": {"method": "r²SCAN", "program": "dft", "energy_above_hull_meV_per_atom": 96, "magnetic_order": "none"}, "notes_on_the_results": {"notes": ["The remaining notes are on the crystal's structure and ground state.", "The crystal lies 96 meV per atom above another structure of this formula, a measured one (COD 9006712) in space group Fm-3m."]}, "run_times": {"this_property": ["r²SCAN single point with band energies, 3 runs (8 atoms, 80 k-points): from 10 s (bands at 209 k-points) to 12 s (bands at 96 k-points) on 4 vCPUs (AMD EPYC), summing to 32 s.", "r²SCAN single point with band energies, 3 runs (8 atoms, 80 k-points): from 5 s (bands at 320 k-points) to 6 s (bands at 252 k-points) on 16 vCPUs (AMD EPYC), summing to 16 s.", "BoltzTraP2, band interpolation and Boltzmann transport (8 atoms, 5 bands, 560 irreducible k-points): 51 s on 4 vCPUs (AMD EPYC).", "Together these used 9.8 vCPU-minutes."]}}